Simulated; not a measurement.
{"formula": "Sc4SbN3", "space_group": "P6_3/mmc", "property": "lattice thermal conductivity", "of": {"temperature_K": 300}, "method": {"name": "the phonons' Boltzmann equation with three-phonon, four-phonon and isotope scattering but none by electrons, and wave-like tunnelling between branches, on forces from r²SCAN", "program": "The DFT code, phono3py 4.13 and FourPhonon 1.3, with our own scripts for the force constants", "known_error": "In our test on six metals, against the lattice's part in published calculations that have the electrons' scattering, three came within 15% and three were about 2 to 4 times too high, and four carbides and nitrides that we checked for their high values were 4 to 9 times too high."}, "notes": ["The conductivity is a mean over directions, for the perfect lattice as it is at 0 K, whether or not that survives to this temperature.", "The force constants were fitted to the forces in 54 randomly displaced supercells, without the long-range forces of Born charges, which need a gap.", "In r²SCAN the crystal has no gap, or one of under 0.1 eV. Heat that electrons carry, which is most of a good metal's, is left out, and so is their scattering of phonons. In our test, InAs, InSb and black phosphorus, whose calculated gaps are under 0.1 eV, came within 13% of their measured conductivities. Cu, TiC and θ-TaN came within 15% of the lattice's part in published calculations that have that scattering, but W was 4 times as high. Al was about 2 to 3.5 times as high as published even without it. TiN, HfN, TaC and NbC, which were checked for their high values, were 4 to 9 times as high as published lattice parts.", "The strongest bonds set the cubic forces' share, which says little of a loosely held atom.", "The carriers' medians are weighted by the heat that each mode carries, and that of the free path needn't be the product of the other two. These medians follow whichever modes still carry the heat, so more scattering can raise them.", "The carriers' speed along a direction is only its part that way, and the figures that name no direction are of the mean.", "Branches are counted from the lowest at each wavevector.", "The phonons' mesh has 507 wavevectors, and a listed mode's share of the heat is that of all its equivalent wavevectors together. The modes nearest Γ also stand for the longer waves that the mesh misses, so their shares, and those of the lowest frequencies, depend on the mesh.", "Tunnelling between branches is in the conductivity, and is left out of the shares of the heat and of the medians.", "The grains' walls are taken to scatter every phonon. The values by axis within one grain include tunnelling.", "The crystal is taken as perfectly ordered, and any mixing of its elements on one kind of site, as in a solid solution, would usually lower the conductivity, and greatly if their masses differ widely.", "An element's sites are numbered in the order in which the structure lists them.", "The heat capacity and the diffusivity too are the vibrations' alone.", "The supercells' electrons are smeared by 0.2 eV, which weakens any anomaly that comes from the Fermi surface.", "Wavevectors q are in the reciprocal axes of the conventional cell.", "The values leave out spin–orbit coupling."], "values": {"conductivity_W_per_m_K": 10, "conductivity_by_axis_W_per_m_K": {"a": 13, "b": 13, "c": 4.9}, "isotopically_pure_conductivity_W_per_m_K": 11, "conductivity_in_100_nm_grains_W_per_m_K": 7.7, "conductivity_by_axis_within_one_100_nm_grain_W_per_m_K": {"a": 11, "b": 11, "c": 1.9}, "frequency_below_which_heat_is_carried_in_100_nm_grains_cm-1": {"50%": 154, "90%": 275}, "percent_of_heat_by_the_lowest_three_branches_in_100_nm_grains": 19, "lattice_thermal_diffusivity_mm2_per_s": 4.3, "isochoric_heat_capacity_MJ_per_m3_K": 2.4, "heat_carriers": {"median_free_path_nm": 17, "median_speed_km_per_s": 2.9, "median_lifetime_ps": 5.7, "percent_of_heat_capacity_that_carries_half_the_heat": 4.6}, "heat_carriers_along_the_best_direction": {"median_speed_km_per_s": 2.2, "median_lifetime_ps": 4.3, "percent_of_heat_capacity_that_carries_half_the_heat": 4.2}, "heat_carriers_along_the_worst_direction": {"median_speed_km_per_s": 4.2, "median_lifetime_ps": 40, "percent_of_heat_capacity_that_carries_half_the_heat": 0.03}, "frequency_below_which_heat_is_carried_cm-1": {"50%": 116, "90%": 263}, "percent_of_heat_by_frequency_cm-1": {"0 to 50": 19, "50 to 100": 25, "100 to 150": 15, "150 to 200": 15, "200 to 250": 14, "250 to 300": 9, "over 300": 4}, "percent_of_heat_by_branch": {"1": 7, "2": 10, "3": 12, "4": 7, "5": 9, "6": 5, "7 to 48": 52}, "modes_that_carry_the_most_heat": [{"branch": 3, "at": "q = (0, 0, 1/3)", "equivalent_wavevectors": 2, "frequency_cm-1": 34, "speed_km_per_s": 7.5, "lifetime_ps": 130, "percent_of_heat": 5.0}, {"branch": 2, "at": "q = (1/13, 0, 1/3)", "equivalent_wavevectors": 12, "frequency_cm-1": 42, "speed_km_per_s": 3.6, "lifetime_ps": 33, "percent_of_heat": 3.4}, {"branch": 5, "at": "q = (1/13, 0, 1/3)", "equivalent_wavevectors": 12, "frequency_cm-1": 68, "speed_km_per_s": 4.6, "lifetime_ps": 19, "percent_of_heat": 3.1}, {"branch": 2, "at": "q = (1/13, 0, 0)", "equivalent_wavevectors": 6, "frequency_cm-1": 40, "speed_km_per_s": 4.4, "lifetime_ps": 30, "percent_of_heat": 2.8}, {"branch": 5, "at": "q = (1/13, 0, 0)", "equivalent_wavevectors": 6, "frequency_cm-1": 59, "speed_km_per_s": 4.4, "lifetime_ps": 20, "percent_of_heat": 1.8}, {"branch": 1, "at": "q = (1/13, 0, 1/3)", "equivalent_wavevectors": 12, "frequency_cm-1": 40, "speed_km_per_s": 3.1, "lifetime_ps": 21, "percent_of_heat": 1.6}, {"branch": 6, "at": "q = (0, 0, 1/3)", "equivalent_wavevectors": 2, "frequency_cm-1": 68, "speed_km_per_s": 7.2, "lifetime_ps": 39, "percent_of_heat": 1.6}, {"branch": 1, "at": "q = (1/13, 0, 0)", "equivalent_wavevectors": 6, "frequency_cm-1": 35, "speed_km_per_s": 3.1, "lifetime_ps": 29, "percent_of_heat": 1.4}], "heat_capacity_weighted_anharmonic_linewidth_percent_of_frequency": 0.94, "cubic_forces_at_classical_thermal_displacements_percent_of_harmonic": 13, "four_phonon_percent_of_heat_carrying_phonons_scattering": 3, "tunnelling_percent_of_conductivity": 2}, "structure": {"cell": {"a": 3.267, "c": 24.265}, "sites": [["Sc", "4e", 0, 0, 0.1533], ["Sc", "4f", "1/3", "2/3", 0.0511], ["Sb", "2c", "1/3", "2/3", 0.25], ["N", "2a", 0, 0, 0], ["N", "4f", "1/3", "2/3", 0.6085]], "relaxed_in": "r²SCAN", "starting_structure": "a calculated one from the Open Quantum Materials Database"}, "ground_state": {"method": "r²SCAN", "program": "dft", "energy_above_hull_meV_per_atom": 121, "magnetic_order": "none"}, "notes_on_the_results": {"notes": ["The conductivity would be 5% higher without four-phonon scattering, and 7% lower in the relaxation-time approximation.", "Our own correction for the longest sound waves, which phono3py's mesh samples poorly, gives 6% of the conductivity.", "By the fitted force constants, the lowest optical mode at Γ is 56 cm⁻¹, moving the atoms mostly perpendicular to c, with 85% of its kinetic energy on Sb and 13% on Sc (11% on Sc1); and the lowest mode of the waves that double the cell, at A, is 29 cm⁻¹, moving the atoms mostly perpendicular to c, with 51% of its kinetic energy on Sc (26% on Sc2 and 25% on Sc1), 37% on Sb and 12% on N. Under 40 cm⁻¹ the fit can be off by tens of cm⁻¹, and can hide a weak instability. A mode can be low because its atoms are heavy, so these shares needn't show which atom is held most loosely.", "A separate calculation of its harmonic spectrum, by frozen waves, found no imaginary mode at its own wavevectors."]}, "run_times": {"this_property": ["Drawing of randomly displaced supercells: 1 s on 4 vCPUs (Intel Xeon).", "r²SCAN single point, 58 runs: from 11 s (48 atoms, 25 k-points) to 2.1 min (80 atoms, 48 k-points) on 16 vCPUs, summing to 33 min.", "phono3py and FourPhonon, phonon Boltzmann transport with three-phonon scattering and randomly sampled four-phonon processes, after a fit of force constants to given forces (16 atoms, 507 three-phonon q-points): 4.1 min on 16 vCPUs (Intel Xeon).", "Together these used 9.9 vCPU-hours."]}}